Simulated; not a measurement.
{"formula": "Na4Ag3Br8", "space_group": "C2/m", "property": "magnetic ground state among collinear orders", "method": {"name": "r²SCAN+rVV10", "program": "dft", "known_error": "On oxides and halides that come out as metals without a U in our tests, it told rightly whether a magnet has a net moment or is an antiferromagnet in 25 of 44, and gave moments to 32 of 38 that have no magnetic order. Its competing phases and elements may have used any of our builds. Put on one zero, their energies agreed within 0.13 meV per atom in nine of ten, but about one magnetic run in fifty ended in another state."}, "notes": ["The moments are spins alone, and a site's is that within a sphere whose radius is about 0.4 of its atom's shortest bond.", "A label such as Ag1 counts that element's sites, in the structure's order.", "Without a U, r²SCAN+rVV10 can turn an insulating oxide or halide with moments into a metal.", "r²SCAN+rVV10 can give a metal moments that are too large, or that the real one lacks, and can choose the wrong order."], "caution": "Some of these results are doubtful; see the notes after them.", "structure": {"cell": {"a": 11.24, "b": 11.495, "c": 8.053, "beta": 133.76}, "sites": [["Na", "2a", 0, 0, 0], ["Na", "2d", 0, 0.5, 0.5], ["Na", "4e", 0.25, 0.25, 0], ["Ag", "2b", 0, 0.5, 0], ["Ag", "4f", 0.25, 0.25, 0.5], ["Br", "4g", 0, 0.2481, 0], ["Br", "4h", 0, 0.2473, 0.5], ["Br", "4i", 0.2463, 0, 0.5052], ["Br", "4i", 0.2612, 0, 0.0046]], "relaxed_in": "r²SCAN+rVV10", "starting_structure": "a calculated one from the Alexandria database"}, "values": {"magnetic_order": "ferromagnetic", "kind_of_order_is_decided_in_this_method": false, "net_moment_μB_per_formula_unit": 0.29, "magnetisation_T": 0.009, "site_moments_μB": {"Ag1": 0.1, "Br4": 0.04}, "spin_polarisation_at_fermi_level_percent": -38, "list_of_orders": [{"order": "parallel spins", "energy_meV_per_magnetic_atom": 0}, {"order": "no moments", "energy_meV_per_magnetic_atom": 2.2}]}, "ground_state": {"method": "r²SCAN+rVV10", "program": "dft", "energy_above_hull_meV_per_atom": 31}, "notes_on_the_results": {"notes": ["By their coarse meshes of k-points, the list's energies can be several meV off.", "The polarisation is averaged over about 0.1 eV, and is negative since it favours the minority spin.", "The magnetic order is undecided, since the lowest states are too close to rank with confidence. The values are for one of them.", "This is the lowest state found from seven collinear starts. The list's distances and energies, per magnetic atom, are from rougher runs with fewer k-points, on the structure relaxed from parallel spins. With the full k-points, and relaxed only where that promised a gain, the best other state lies 2.8 meV per magnetic atom higher. The atoms that count as magnetic here are 1/3 of the Ag."]}}